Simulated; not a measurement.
{"property": "hyperfine couplings of a paramagnetic defect, as ESR and ENDOR would see them", "host": "wurtzite AlN", "formula": "AlN", "defect": "Zr on a site of Al next to an interstitial H", "symbol": "Zr_Al–H_i", "charge": 1, "spin_S": "1/2", "method": "Every coupling is calculated by DFT, and not measured, in the plane-wave PAW program VASP 6.6.1 (a patched build), with the tensors as in Szász, Hornos, Marsman and Gali (Phys. Rev. B 88, 075202). Each is under its method's name: the screened hybrid HSE06; DD-PBE0, an unscreened hybrid with a share of 1/ε∞ = 0.236 of exact exchange (with ε∞ from r²SCAN in our DFT code); the meta-GGA r²SCAN; or the GGA PBEsol. With less exact exchange a trapped carrier tends to spread further. The cell has 160 sites, on r²SCAN's lattice from our DFT code, with the Γ point alone, a cutoff of 400 eV and the PAW files Al_GW, H, N and Zr_sv_GW. The starting structure and the spin came from an earlier search over sites, shapes and spins, in r²SCAN and HSE06 in our DFT code. HSE06 relaxed it at that spin, aiming at forces under 0.05 eV/Å. Each method was then made self-consistent at that one structure and spin, from HSE06's orbitals. To show the one k-point's error, which is probably smaller in the hybrids, PBEsol was also run on a 2×2×2 Monkhorst–Pack mesh. The contact term includes VASP's perturbative term for the core's polarisation at N, which VASP finds with a GGA's potential in every method. It leaves out the frozen core's polarisation at Al and Zr. The calculation is scalar-relativistic, with no spin–orbit coupling, and so has no g shift and no orbital term. It has no vibrations either. Nuclear spins, moments and abundances are from EasySpin's table, after Stone (IAEA INDC(NDS)-0658 and 0650).", "lab_check": "For nuclei other than transition-metal guests' own, the method passed its check against 73 measured couplings of 45 centres: HSE06's median error in a coupling's size was 7%, with 65 within 30%. DD-PBE0's was 7%, r²SCAN's 10% and PBEsol's 19%. HSE06's median error in 16 measured quadrupole couplings' sizes was 8%, and 58 of 71 centres had the point group of their source's model. Signs weren't checked, and many of the measured values were read from abstracts or from others' tables. Another 8 measured centres have no finished calculation.", "known_error": "In tests in HSE06 on a few centres, the largest coupling of the atom with the most spin changed by up to 7% in a cell twice as large (5 centres, in SiC, AlN, Si₃N₄ and HfO₂), by up to 3% with a higher cutoff and finer grids (9 centres), and by under 1% when relaxed further (10). In the first two of those tests, weaker couplings changed by up to 11% and 6%. All of those were at the Γ point. For five more centres in smaller cells of InGaZnO₄, In₂O₃ and ZnO, three of them at a mean-value point, the higher cutoff and finer grids changed none by over 4%. In narrower gaps the spin reaches further, and the errors are larger: for Se⁺ in Si, in PBEsol, 512 sites on a mesh changed the nearest Si's coupling by about 20%, and a weaker one by over a factor of two. Each PAW file was tested on a few small radicals or free ions, against all-electron X2C in PySCF in the same functional, with the coupling's operator by our own code. Each isotope below has VASP's error in a for the worst test with s-like spin, and for the worst with pure p or d spin, whose a comes from polarisation alone, where there was such a test. Those errors are percentages of the all-electron HSE06 value, and a positive one lies on the side away from zero. With p or d spin, much of r²SCAN's and PBEsol's difference from HSE06 in a is this error in the core's treatment, so b and the atoms' spins compare the functionals more fairly. The field gradients weren't tested in that way. Quadrupole couplings of B, Zn, Ga, Ge and In may be somewhat off. Searching 61 defects again, with three times the random moves, found a lower state at 7 of their 183 stable charges (4%).", "definitions": "Couplings are for H = S·A·I, with the state's whole spin S, and include the sign of the isotope's magnetic moment. The isotropic part a is the contact term. The axial part b is half of the dipolar principal value of largest size, so an axial tensor has a + 2b along its axis and a − b across it. At g = 2, 28.0 MHz splits a line by 1 mT. Vzz is the electric field gradient's principal value of largest size, and η is |Vxx − Vyy|/|Vzz|. In the methods other than HSE06, b and Vzz are from the principal values whose axes lie nearest to HSE06's. An atom's spin is the net spin, in electrons, of all the space that is nearer to it than to any other atom, so a vacancy's is shared among its neighbours. The parts by angular momentum are those within its PAW sphere, which misses much of a diffuse orbital and can take in some of a neighbour's. Places are in Å from the defect's middle. They and the axes are in the Cartesian frame of the primitive cell below. A small v is a vacancy.", "notes": ["In the search this charge was never the lowest, at any Fermi level in the gap, so it would be seen only out of equilibrium, as after light or irradiation.", "The quadrupole coupling of Al may be somewhat too small, through its PAW file.", "A small a of Zr is rough, and wasn't used in finding the point group. The couplings were calculated with VASP's fine grid doubled. "], "structure_in_HSE06": {"in_words": "One Zr lies on a 4-fold site of Al, with 5 N at 2.04 to 2.90 Å and 1 H at 2.09 Å. One H lies between the sites, with 3 Al at 2.01 to 2.38 Å, 4 N at 2.04 to 2.29 Å and 1 Zr at 2.09 Å. Those two atoms are 2.09 Å apart.", "atoms_as_element_x_y_z_spin": ["Zr -0.80 -0.46 -0.49 0.02", "H 0.80 0.46 0.49 0.50", "Al 0.77 2.26 -0.40 0.00", "Al 2.34 -0.47 -0.40 0.00", "N 0.87 -1.48 -1.06 0.03", "N -0.84 1.49 -1.06 0.03", "N 0.74 2.22 1.52 0.08", "N 2.29 -0.48 1.52 0.08", "N -2.51 -1.45 -1.03 0.04", "N -0.84 -0.49 1.60 0.05", "N 2.30 1.33 -1.01 0.07", "Al 2.30 1.33 2.12 0.00", "Al -0.83 1.35 2.14 0.00", "Al 0.76 -1.40 2.14 0.00"]}, "spin_on_all_atoms_by_element": {"HSE06": {"Al": 0.06, "H": 0.5, "N": 0.42, "Zr": 0.02}, "DD-PBE0": {"Al": 0.06, "H": 0.5, "N": 0.42, "Zr": 0.02}, "r²SCAN": {"Al": 0.06, "H": 0.48, "N": 0.44, "Zr": 0.02}, "PBEsol": {"Al": 0.09, "H": 0.44, "N": 0.45, "Zr": 0.03}, "PBEsol on the mesh": {"Al": 0.08, "H": 0.44, "N": 0.45, "Zr": 0.03}}, "isotopes": {"¹H": {"I": "1/2", "γ/2π_MHz/T": 42.577, "natural_abundance_percent": 99.9885, "tests_on_radicals": {"with s-like spin": {"all_electron_a_in_HSE06_MHz": 1440, "VASP's_error_percent": {"HSE06": 0, "r²SCAN": 1, "PBEsol": 0}}}}, "⁹¹Zr": {"I": "5/2", "γ/2π_MHz/T": -3.975, "Q_barn": -0.176, "natural_abundance_percent": 11.22, "tests_on_radicals": {"with pure d spin": {"all_electron_a_in_HSE06_MHz": 241, "VASP's_error_percent": {"HSE06": 16, "r²SCAN": 58}}, "with s-like spin": {"all_electron_a_in_HSE06_MHz": -255, "VASP's_error_percent": {"HSE06": -12, "r²SCAN": -9, "PBEsol": -10}}, "VASP's_error_in_b_in_HSE06_percent": 0}}, "²⁷Al": {"I": "5/2", "γ/2π_MHz/T": 11.103, "Q_barn": 0.1466, "natural_abundance_percent": 100.0, "tests_on_radicals": {"with s-like spin": {"all_electron_a_in_HSE06_MHz": 640, "VASP's_error_percent": {"HSE06": -1, "r²SCAN": -5, "PBEsol": 0}}, "with pure p spin": {"all_electron_a_in_HSE06_MHz": -118, "VASP's_error_percent": {"HSE06": 4, "r²SCAN": 11, "PBEsol": -4}}, "VASP's_error_in_b_in_HSE06_percent": 0}}, "¹⁴N": {"I": "1", "γ/2π_MHz/T": 3.078, "Q_barn": 0.02044, "natural_abundance_percent": 99.632, "tests_on_radicals": {"with s-like spin": {"all_electron_a_in_HSE06_MHz": 127, "VASP's_error_percent": {"HSE06": 2, "r²SCAN": 13, "PBEsol": 5}}, "with pure p spin": {"all_electron_a_in_HSE06_MHz": 26.2, "VASP's_error_percent": {"HSE06": 6, "r²SCAN": 67, "PBEsol": 22}}, "VASP's_error_in_b_in_HSE06_percent": 3}}}, "about_the_shells": "No symmetry was imposed on the runs. The approximate point group has those of the crystal's operations that keep the nearby atoms within 0.07 Å (0.2 Å in a flexible network, if its bonds match), and the main spins and their couplings within 15%, in HSE06 or on a mesh if one was run. Spins and tensors are averaged over it, since the supercell and its k-point often have less symmetry than the defect. Where they split like nuclei by more than that, the group found is too low. A shell is the nuclei of one element that lie about as far from the defect's middle and whose principal values match within about 5% of the largest, by symmetry or by chance. Its values are their mean, and its place, neighbours and axis are those of one of them. Only the defect's own atoms, those with the most spin and the most strongly coupled are given, and none that lies nearly as close to the defect's image in the next cell. The values are for one frozen structure, whose spin can be gathered on fewer atoms than ESR finds. A real centre that hops or tunnels between like distortions shows their average, and one on another of the host's sites may differ.", "approximate_point_group": "Cs", "shells": [{"nucleus": "¹H", "count": 1, "role": "the defect's own and the one with the most spin in HSE06", "place_Å": "0.80 0.46 0.49", "neighbours": "2 Al at 2.01 Å, 4 N at 2.04 to 2.29 Å and 1 Zr at 2.09 Å", "spin_on_each_atom": {"HSE06": 0.504, "DD-PBE0": 0.501, "r²SCAN": 0.482, "PBEsol": 0.443, "PBEsol on the mesh": 0.439}, "spin_in_its_sphere_in_HSE06": {"s": 0.27, "p": 0.003}, "isotropic_a_MHz": {"HSE06": 1029, "DD-PBE0": 1027, "r²SCAN": 1026, "PBEsol": 870, "PBEsol on the mesh": 864}, "axial_b_MHz": {"HSE06": 3.89, "DD-PBE0": 3.87, "r²SCAN": 3.76, "PBEsol": 3.24, "PBEsol on the mesh": 3.31}, "principal_values_in_HSE06_MHz": [1037, 1025, 1025], "axis_of_b_in_HSE06": "0.61 0.35 0.70"}, {"nucleus": "⁹¹Zr", "count": 1, "role": "the defect's own", "place_Å": "-0.80 -0.46 -0.49", "from_the_nearest_atom_with_the_most_spin_Å": 2.09, "neighbours": "5 N at 2.04 to 2.90 Å and 1 H at 2.09 Å", "spin_on_each_atom": {"HSE06": 0.019, "DD-PBE0": 0.019, "r²SCAN": 0.018, "PBEsol": 0.025, "PBEsol on the mesh": 0.026}, "spin_in_its_sphere_in_HSE06": {"s": 0.001, "p": 0.007, "d": 0.008, "f": 0.003}, "isotropic_a_MHz": {"HSE06": 15.2, "DD-PBE0": 16.1, "r²SCAN": 7.43, "PBEsol": 12.4, "PBEsol on the mesh": 12.0}, "axial_b_MHz": {"HSE06": -13.4, "DD-PBE0": -13.4, "r²SCAN": -13.7, "PBEsol": -14.0, "PBEsol on the mesh": -13.8}, "principal_values_in_HSE06_MHz": [28.8, 28.2, -11.5], "axis_of_b_in_HSE06": "0.83 0.48 0.27", "quadrupole_coupling_eQVzz/h_MHz": {"HSE06": -24.9, "DD-PBE0": -24.9, "r²SCAN": -24.7, "PBEsol": -25.7, "PBEsol on the mesh": -26.2}, "η_in_HSE06": 0.93}, {"nucleus": "²⁷Al", "count": 2, "place_Å": "0.73 4.03 2.10", "from_the_nearest_atom_with_the_most_spin_Å": 3.92, "neighbours": "4 N at 1.88 to 1.90 Å", "spin_on_each_atom": {"HSE06": 0.013, "DD-PBE0": 0.013, "r²SCAN": 0.014, "PBEsol": 0.014, "PBEsol on the mesh": 0.013}, "spin_in_its_sphere_in_HSE06": {"s": 0.003, "p": 0.007, "d": 0.002}, "isotropic_a_MHz": {"HSE06": 25.2, "DD-PBE0": 25.6, "r²SCAN": 27.6, "PBEsol": 27.4, "PBEsol on the mesh": 23.4}, "axial_b_MHz": {"HSE06": 3.17, "DD-PBE0": 3.19, "r²SCAN": 3.3, "PBEsol": 3.18, "PBEsol on the mesh": 3.2}, "principal_values_in_HSE06_MHz": [31.5, 22.0, 22.0], "axis_of_b_in_HSE06": "-0.02 0.97 0.26", "quadrupole_coupling_eQVzz/h_MHz": {"HSE06": 1.97, "DD-PBE0": 1.97, "r²SCAN": 1.94, "PBEsol": 1.94, "PBEsol on the mesh": 1.92}, "η_in_HSE06": 0.9}, {"nucleus": "²⁷Al", "count": 1, "place_Å": "-2.42 -1.40 2.14", "from_the_nearest_atom_with_the_most_spin_Å": 4.06, "neighbours": "4 N at 1.88 to 1.90 Å", "spin_on_each_atom": {"HSE06": 0.009, "DD-PBE0": 0.009, "r²SCAN": 0.009, "PBEsol": 0.01, "PBEsol on the mesh": 0.009}, "spin_in_its_sphere_in_HSE06": {"s": 0.002, "p": 0.005, "d": 0.002}, "isotropic_a_MHz": {"PBEsol": 22.0, "PBEsol on the mesh": 16.0}, "axial_b_MHz": {"HSE06": 2.19, "DD-PBE0": 2.2, "r²SCAN": 2.17, "PBEsol": 2.23, "PBEsol on the mesh": 2.32}, "principal_values_in_HSE06_MHz": [23.7, 17.1, 17.1], "axis_of_b_in_HSE06": "0.84 0.49 -0.24", "quadrupole_coupling_eQVzz/h_MHz": {"HSE06": 3.04, "DD-PBE0": 3.04, "r²SCAN": 2.87, "PBEsol": 2.97, "PBEsol on the mesh": 2.96}, "η_in_HSE06": 0.07}, {"nucleus": "¹⁴N", "count": 2, "place_Å": "0.74 2.22 1.52", "from_the_nearest_atom_with_the_most_spin_Å": 2.04, "neighbours": "4 Al at 1.90 to 1.92 Å and 1 H at 2.04 Å", "spin_on_each_atom": {"HSE06": 0.083, "DD-PBE0": 0.083, "r²SCAN": 0.086, "PBEsol": 0.081, "PBEsol on the mesh": 0.08}, "spin_in_its_sphere_in_HSE06": {"s": 0.006, "p": 0.058}, "isotropic_a_MHz": {"HSE06": 13.5, "DD-PBE0": 13.3, "r²SCAN": 15.5, "PBEsol": 11.0, "PBEsol on the mesh": 9.97}, "core's_part_of_a_in_HSE06_MHz": -4.19, "axial_b_MHz": {"HSE06": 4.54, "DD-PBE0": 4.54, "r²SCAN": 4.8, "PBEsol": 4.26, "PBEsol on the mesh": 4.25}, "principal_values_in_HSE06_MHz": [22.5, 8.93, 8.89], "axis_of_b_in_HSE06": "0.04 0.79 0.61", "quadrupole_coupling_eQVzz/h_MHz": {"HSE06": 0.39, "DD-PBE0": 0.39, "r²SCAN": 0.4, "PBEsol": 0.38, "PBEsol on the mesh": 0.36}, "η_in_HSE06": 0.31}, {"nucleus": "¹⁴N", "count": 1, "place_Å": "2.30 1.33 -1.01", "from_the_nearest_atom_with_the_most_spin_Å": 2.29, "neighbours": "4 Al at 1.89 to 1.90 Å", "spin_on_each_atom": {"HSE06": 0.066, "DD-PBE0": 0.066, "r²SCAN": 0.069, "PBEsol": 0.067, "PBEsol on the mesh": 0.068}, "spin_in_its_sphere_in_HSE06": {"s": 0.004, "p": 0.046}, "isotropic_a_MHz": {"HSE06": 8.59, "DD-PBE0": 8.49, "r²SCAN": 10.1, "PBEsol": 7.18, "PBEsol on the mesh": 6.23}, "core's_part_of_a_in_HSE06_MHz": -3.38, "axial_b_MHz": {"HSE06": 3.66, "DD-PBE0": 3.67, "r²SCAN": 3.86, "PBEsol": 3.51, "PBEsol on the mesh": 3.59}, "principal_values_in_HSE06_MHz": [15.9, 4.96, 4.89], "axis_of_b_in_HSE06": "0.73 0.42 -0.54", "quadrupole_coupling_eQVzz/h_MHz": {"HSE06": -0.1, "DD-PBE0": -0.1, "r²SCAN": -0.1, "PBEsol": -0.09, "PBEsol on the mesh": -0.11}, "η_in_HSE06": 0.14}, {"nucleus": "¹⁴N", "count": 1, "place_Å": "-0.84 -0.49 1.60", "from_the_nearest_atom_with_the_most_spin_Å": 2.19, "neighbours": "3 Al at 1.90 to 1.92 Å and 1 Zr at 2.09 Å", "spin_on_each_atom": {"HSE06": 0.051, "DD-PBE0": 0.051, "r²SCAN": 0.05, "PBEsol": 0.052, "PBEsol on the mesh": 0.054}, "spin_in_its_sphere_in_HSE06": {"s": 0.003, "p": 0.036}, "isotropic_a_MHz": {"HSE06": 6.63, "DD-PBE0": 6.56, "r²SCAN": 8.02, "PBEsol": 5.22, "PBEsol on the mesh": 4.44}, "core's_part_of_a_in_HSE06_MHz": -2.65, "axial_b_MHz": {"HSE06": 2.99, "DD-PBE0": 2.99, "r²SCAN": 2.98, "PBEsol": 2.84, "PBEsol on the mesh": 2.98}, "principal_values_in_HSE06_MHz": [12.6, 3.66, 3.64], "axis_of_b_in_HSE06": "0.77 0.45 -0.45", "quadrupole_coupling_eQVzz/h_MHz": {"HSE06": -0.79, "DD-PBE0": -0.79, "r²SCAN": -0.76, "PBEsol": -0.76, "PBEsol on the mesh": -0.78}, "η_in_HSE06": 0.08}, {"nucleus": "²⁷Al", "count": 1, "place_Å": "3.85 2.22 -0.39", "from_the_nearest_atom_with_the_most_spin_Å": 3.63, "neighbours": "4 N at 1.88 to 1.90 Å", "spin_on_each_atom": {"HSE06": 0.004, "DD-PBE0": 0.004, "r²SCAN": 0.005, "PBEsol": 0.005, "PBEsol on the mesh": 0.005}, "spin_in_its_sphere_in_HSE06": {"s": 0.001, "p": 0.001, "d": 0.001}, "isotropic_a_MHz": {"PBEsol": 11.2, "PBEsol on the mesh": 8.05}, "axial_b_MHz": {"HSE06": 0.83, "DD-PBE0": 0.84, "r²SCAN": 0.88, "PBEsol": 0.88, "PBEsol on the mesh": 0.91}, "principal_values_in_HSE06_MHz": [9.9, 7.57, 7.21], "axis_of_b_in_HSE06": "0.76 0.44 0.49", "quadrupole_coupling_eQVzz/h_MHz": {"HSE06": -1.69, "DD-PBE0": -1.69, "r²SCAN": -1.64, "PBEsol": -1.61, "PBEsol on the mesh": -1.64}, "η_in_HSE06": 0.99}], "agreement_between_methods": {"about": "Each is against HSE06. The overlap is 1 − Σ|s − s′|/Σ(|s| + |s′|) over all atoms, and is 1 where their spins are the same. The counts and the mean are over the shells above that have a principal value of 5 MHz or more in HSE06, and the mean is of the changes' sizes, in the principal value whose axis lies nearest to that of HSE06's largest. DD-PBE0 has nearly HSE06's share of exact exchange in this host, so their agreement is little test.", "DD-PBE0": {"overlap_of_the_atoms'_spins": 1.0, "shells_with_the_same_sign_of_a": "8 of 8", "same_strongest_shell": true, "mean_change_in_the_largest_principal_value_percent": 1}, "r²SCAN": {"overlap_of_the_atoms'_spins": 0.97, "shells_with_the_same_sign_of_a": "8 of 8", "same_strongest_shell": true, "mean_change_in_the_largest_principal_value_percent": 11}, "PBEsol": {"overlap_of_the_atoms'_spins": 0.94, "shells_with_the_same_sign_of_a": "8 of 8", "same_strongest_shell": true, "mean_change_in_the_largest_principal_value_percent": 14}}, "host_crystal": {"space_group": "P6_3mc", "primitive_cell_Å": ["3.1071 0.0000 0.0000", "-1.5536 2.6908 0.0000", "0.0000 0.0000 4.9789"], "supercell_matrix": [[-4, 0, 0], [1, -2, 2], [2, 5, 0]], "nearest_image_Å": 12.4}, "run_times": ["a rough start in PBEsol or PBEsol+U, an HSE06 relaxation, and the couplings in HSE06 and then in the three other methods, and in PBEsol on a mesh, in VASP (161 atoms): 3,821 s on 16 vCPUs (AMD EPYC)."]}